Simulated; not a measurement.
{"formula": "Sr2MnSb2", "space_group": "Pnma", "property": "altermagnetism and spin splitting", "method": {"name": "r²SCAN+rVV10", "program": "dft", "known_error": "Its classing of a given order agreed with a second analysis for all 137 antiferromagnets in our tests, and r²SCAN overstated the largest splitting by 40% in the one metal that we set against photoemission (Yang et al., arXiv:2405.12575)."}, "notes": ["These values belong to the calculated collinear order, which may well not be the real one, and another order would have others.", "The remaining notes are on the crystal's structure and ground state.", "Without a U, the gap in r²SCAN+rVV10 of a compound with moments on an open d shell can be several times too narrow.", "r²SCAN+rVV10 can choose the wrong magnetic order, or give one to a crystal that really has none."], "structure": {"cell": {"a": 15.971, "b": 14.508, "c": 8.255}, "sites": [["Sr", "4c", 0.1256, 0.25, 0.0035], ["Sr", "4c", 0.3733, 0.25, 0.0923], ["Sr", "8d", 0.1091, 0.0597, 0.6264], ["Sr", "8d", 0.1146, 0.5987, 0.0875], ["Mn", "4c", 0.0783, 0.25, 0.4033], ["Mn", "8d", 0.2024, 0.0876, 0.2586], ["Sb", "4c", 0.0013, 0.25, 0.707], ["Sb", "4c", 0.2478, 0.25, 0.4163], ["Sb", "8d", 0.0254, 0.0961, 0.2413], ["Sb", "8d", 0.2485, 0.5691, 0.4331]], "relaxed_in": "r²SCAN+rVV10", "starting_structure": "a measured one from the Crystallography Open Database"}, "values": {"is_altermagnet": true, "largest_spin_moment_within_a_sphere_μB": 4.22, "wave_type": "d", "mean_splitting_in_the_top_1_eV_of_filled_states_eV": 0.012, "mean_splitting_in_the_bottom_1_eV_of_empty_states_eV": 0.009, "largest_splitting_in_those_filled_states_eV": 0.107, "is_clearly_below_other_sorts_of_order": false, "best_other_order_less_best_altermagnet_meV_per_magnetic_atom": null}, "ground_state": {"method": "r²SCAN+rVV10", "program": "dft", "energy_above_hull_meV_per_atom": 0, "magnetic_order": "antiferromagnetic"}, "notes_on_the_results": {"notes": ["In the calculated order, spins are opposed in all of the Mn1–Mn2 pairs at 3.30 Å and in none of the Mn2–Mn2 pairs at 4.71 Å. An element's sites are numbered as they come in the structure. The real crystal's pattern can be another.", "It is an altermagnet, of d-wave type. No translation or inversion takes one spin's atoms to the other's, but a twofold screw rotation does. So the two spins' bands are split, with a sign that changes across two surfaces through Γ. Of the orders that were searched, the best that isn't an altermagnet came out no higher than it. That compares the best order of each sort on the structure and k-points of the search's rougher runs, and so leaves out what each gains by relaxing. The two oppose about the same shares of the near pairs of spins, so a list of orders by those shares may show them as one. An order that alternates from cell to cell is no altermagnet. For each of the 7 distinct ways to double the cell, the one that is most like this order was also run, with no atom moved from this order's own relaxed structure. The lowest of those, which alternates across the (100) planes, lies within 0.5 meV per Mn of it, which is too close to rank.", "The splittings leave out spin–orbit coupling, and are between each band and the same band of the other spin at its k-point. A mean splitting is over a mesh of 251 k-points that is skewed to keep off the planes where symmetry allows no splitting. The largest splitting found in the top 1 eV of the filled states is 0.11 eV, between −0.40 and −0.29 eV from the valence top, at a point near k = (0.17, 0, 0.2). Bands are paired in order of energy, which understates a splitting where they cross. Here k is in the reciprocal axes of the conventional cell."]}, "run_times": {"this_property": ["r²SCAN+rVV10 single point with band energies (60 atoms, 24 k-points, bands at 125 k-points, spin-polarised): 9.4 min on 16 vCPUs (AMD EPYC).", "r²SCAN+rVV10 single point, 8 runs (spin-polarised): from 77 s (60 atoms, 16 k-points) to 3.3 min (120 atoms, 2×2×2 k-mesh) on 16 vCPUs (AMD EPYC), summing to 19 min.", "Together these used 7.6 vCPU-hours."]}}